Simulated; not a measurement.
{"molecule": "Sn(OAc)", "what": "The cross section and rate for the ionisation of (acetato)tin by electrons, with its polarisability, in the gas", "formula": "C2H3O2Sn", "ligands": {"OAc": "acetato"}, "about": "Each species is calculated as one molecule in vacuum, in its lowest form found. Molecules are chosen to fill series, and some have never been made.", "series": ["The ions of M(OAc), in the gas", "The ions of SnX, in the gas"], "method": {"structure": "The lowest form found of the neutral, a doublet, from starts that the learned potential OrbMol-v2 proposed. It was relaxed in ωB97X-D3(BJ), in PySCF.", "cross_section": "The binary-encounter-Bethe (BEB) model of Kim and Rudd (Phys. Rev. A 50, 3954), a formula with no fitted constant, on the binding and kinetic energies of Hartree–Fock orbitals from PySCF 2.15.1. Those are in def2-TZVP. The level with the largest share (94%) of the orbital that ωB97X-D3(BJ)'s ion lacks is moved to ωB97M-V's vertical ionisation energy, as is any that lies above that, and the others keep Hartree–Fock's energies, which are often too deep. The rates depend strongly on those levels, so they're rougher than the peak. It's the total over all the ions that a collision gives, but leaves out excitation followed by autoionisation. Orbitals of like energies are listed together. Atoms beyond Ne have that basis uncontracted, and SBKJC core potentials, after Huo and Kim (Chem. Phys. Lett. 319, 576). Ionisation from those cores is left out.", "on_G₀W₀'s_levels": "The same sum, on ωB97X-D3(BJ)'s orbitals in that basis, with their binding energies from PySCF's G₀W₀ (density-fitted, by analytic continuation), and with no level moved. Each estimates a band of the photoelectron spectrum, without spin–orbit coupling, though beyond about 20 eV a real band often breaks up into satellites. Levels that DFT puts deeper than 40 eV only keep DFT's energies, and are marked so. A level's make-up is Löwdin's, in the free atoms' orbitals. Each spin has levels of its own, which only roughly stand for the ion's multiplets.", "dipole_and_polarisability": "ωB97M-V without its VV10 term, in PySCF, with all electrons in x2c-TZVPPall and diffuse functions. The polarisability is the electronic part alone, from the dipole in small static fields."}, "checks_against_measurements": ["On 13 measured peak cross sections of main-group molecules (etchants, CO2 and halides of Si, Ga, Ge and Sn), BEB on Hartree–Fock's levels is off by a mean of 1.54 Å² (20.6%), and it misses the limits that were set beforehand (20% in values, 50% in their differences, and 85% of those with the right sign). Its mean signed error is -9.8%, and its largest is 3.71 Å². Its differences between related molecules are 38% off, and 10 of the 11 that are clearly not zero have the right sign. On those 13, BEB on G₀W₀'s levels is off by 22.7%, and misses the limits too. On 7 more (alcohols, oxides of nitrogen and C2H2), which are too few to judge, the two are off by 12.5% and 20.6%, or 16.1% and 19.5% with a rough value for SiMe4.", "The rates, and the cross sections away from the peak, aren't checked.", "On 240 measured photoelectron bands up to 20 eV, of 50 small closed-shell molecules with no metal (matched in order), G₀W₀ is off by a mean of 0.24 eV (1.6%) and at most 1.0 eV, which passes the limit of 3% that was set beforehand. On 58 measured first bands of closed shells, many with heavy atoms, G₀W₀ is off by a mean of 0.15 eV (1.3%) and at most 0.5 eV, which passes the limit of 3% that was set beforehand. Radicals' aren't checked.", "On 16 measured polarisabilities (of hydrides, halides, three metallocenes and OsO4), ωB97M-V is off by a mean of 0.31 Å³ (3.6%), which passes the limit of 6% that was set beforehand, as do its trends. It had no case like this one, so this counts as unchecked."], "vertical_ionisation_energy_eV": {"ωB97M-V": 6.69, "PBE0-D3(BJ)": 6.72, "r²SCAN-D4": 6.8, "B2GP-PLYP-D3(BJ)": 6.67, "CCSD(T)": 6.72}, "Hartree–Fock_orbitals_[binding_eV,kinetic_eV,electrons]": [[6.9, 9.9, 1, "moved to the ionisation energy"], [10.4, 24.5, 1], [11.3, 34.1, 1], [12.8, 61.3, 2], [13.1, 64.6, 2], [14.8, 37.6, 1], [15.2, 35.5, 2], [15.5, 29.8, 1], [15.7, 34.1, 2], [17.7, 37.8, 2], [18.5, 54.9, 2], [18.8, 48.9, 2], [21.1, 56.1, 2], [27.8, 38.6, 2], [36.1, 77.2, 2], [39.6, 66.6, 2], [308.0, 436.0, 4], [559.6, 794.4, 4]], "BEB_cross_section_Å²": {"8 eV": 0.433, "10 eV": 1.03, "12 eV": 1.63, "15 eV": 2.63, "20 eV": 4.68, "30 eV": 7.8, "50 eV": 10.3, "70 eV": 10.8, "100 eV": 10.5, "200 eV": 8.39, "500 eV": 4.98, "1000 eV": 3.03}, "its_peak": {"eV": 73, "Å²": 10.8}, "BEB_rate_coefficient_for_Maxwellian_electrons_m³_per_s": {"kT = 2 eV": {"value": 1.1e-15, "with_the_methods'_highest_and_lowest_ionisation_energies": [1.1e-15, 1.2e-15]}, "kT = 3 eV": {"value": 5.1e-15, "with_the_methods'_highest_and_lowest_ionisation_energies": [4.8e-15, 5.1e-15]}, "kT = 5 eV": {"value": 2.2e-14, "with_the_methods'_highest_and_lowest_ionisation_energies": [2.1e-14, 2.2e-14]}, "kT = 10 eV": {"value": 8.6e-14, "with_the_methods'_highest_and_lowest_ionisation_energies": [8.5e-14, 8.7e-14]}}, "on_G₀W₀'s_levels": {"G₀W₀_levels_[binding_eV,kinetic_eV,electrons,make-up]": [[6.8, 10.3, 1, "95% Sn 5p"], [10.2, 34.6, 1, "38% Sn 5s, 34% O 2p"], [10.7, 40.3, 1, "43% O 2p, 28% Sn 5s"], [11.4, 65.2, 4, "97% O 2p"], [13.9, 30.6, 1, "46% Sn 5s, 26% C 2p"], [14.1, 36.8, 2, "44% C 2p, 27% O 2p"], [14.4, 26.3, 1, "53% Sn 5s, 28% C 2p"], [14.7, 36.3, 2, "48% C 2p, 30% H 1s"], [16.2, 36.9, 2, "50% C 2p, 36% O 2p"], [16.6, 53.9, 4, "56% O 2p, 20% C 2p"], [18.8, 51.5, 2, "36% O 2p"], [24.4, 39.2, 2, "48% C 2s, 24% H 1s"], [30.3, 78.5, 2, "68% O 2s, 28% C 2p"], [33.6, 66.8, 2, "53% O 2s, 25% C 2s"], [281.7, 435.5, 4, "99% C 1s", "DFT's"], [523.2, 793.8, 4, "100% O 1s", "DFT's"]], "BEB_cross_section_Å²": {"8 eV": 0.379, "10 eV": 0.953, "12 eV": 1.64, "15 eV": 2.9, "20 eV": 5.42, "30 eV": 8.91, "50 eV": 11.6, "70 eV": 12.2, "100 eV": 11.8, "200 eV": 9.37, "500 eV": 5.54, "1000 eV": 3.37}, "its_peak": {"eV": 72, "Å²": 12.2}, "BEB_rate_coefficient_for_Maxwellian_electrons_m³_per_s": {"kT = 2 eV": 1.1e-15, "kT = 3 eV": 5.3e-15, "kT = 5 eV": 2.4e-14, "kT = 10 eV": 9.8e-14}, "agreement": "Its first level, at 6.79 eV, is 2% above ωB97M-V's vertical ionisation energy without its spin–orbit shift. Its peak is 13% above that on Hartree–Fock's levels, and its rate at kT = 3 eV is 3% above theirs."}, "in_ωB97M-V": {"dipole_moment_D": 0.68, "mean_polarisability_Å³": 11.7}, "atoms_in_ωB97X-D3(BJ)_Å": "Sn 0.000 0.000 0.000; O 2.141 0.342 -0.538; C 2.533 -0.301 0.485; C 3.994 -0.440 0.788; O 1.661 -0.802 1.260; H 4.180 -1.365 1.331; H 4.575 -0.401 -0.133; H 4.292 0.400 1.422", "run_times": ["ωB97X-D3(BJ) relaxations of a neutral species, with its vibrations, and its single points in four functionals and with spin–orbit coupling, and its ions at that structure, its Hartree–Fock orbitals and its dipole in small fields, in PySCF (8 atoms): 780 s on 4 vCPUs (Intel Xeon).", "ωB97X-D3(BJ) single points of a neutral and its cation, with the neutral's Hartree–Fock orbitals and G0W0 levels, in PySCF (8 atoms): 51 s on 4 vCPUs (Intel Xeon)."]}